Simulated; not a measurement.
{"material": "amorphous SiO₂/largely crystalline HfO₂ with an oxide layer of 75% Ge and 25% Ta", "family": "dipole layers between amorphous silica and largely crystalline hafnia", "design": {"dopant": "Ta", "codopant": "Ge", "share": 75}, "added_cations_1e14_per_cm2": {"Ge": 5.44, "Ta": 1.81}, "method": "Learned potentials made this structure. NEP89 quenched the two films, and PET-MAD relaxed them, and then, with every mass set to 25 u, melted the middle of the stack at 5000 K, held it at 3200 K for 4.5 ps, cooled it to 1400 K in 9 ps and then to 100 K, and relaxed it. r²SCAN at 500 eV (PAW, Γ point, dipole correction) then relaxed it for up to 12 steps, towards 0.12 eV/Å. Atoms tagged 0 stayed where the potentials put them, and those tagged 2 moved as one body. The undoped stacks' and crystalline oxides' values were calculated beforehand in the DFT code, with the same PAW files. A threshold shift is the vacuum step of a blank, which is the same stack with a layer of HfO₂, less this stack's.", "check_against_measurements": "This method missed its check: for six elements, differences between mean shifts were 0.32 V off, where 0.25 was allowed and predicting no change gives 0.44. That supports a large change's direction, and not its size. The other quantities are unchecked. No measured shift was compared for Ge.", "limits": "There is no silicon channel, gate metal or fixed charge, and the layer was put at the interface by hand. The potentials have no explicit long-range electrostatics. PET-MAD's energies favour large dipoles more than r²SCAN's do, so it probably exaggerates differences between layers. The slab's free faces can set its gap. The melt's height is fixed by an assumed volume for each oxide, which the added thickness mostly repeats.", "note": "This is one small glass. Its step scatters from glass to glass by 0.6 to 1.2 V, depending on the layer, so only the mean of many is a prediction. A state's shares are as the DFT code divides it among the atoms, and another division would give other shares.", "zero_of_the_shifts": "The blank only adds HfO₂ to HfO₂, which should shift nothing, yet its vacuum step lies 0.26 ± 0.05 V from that of the stack with no layer, for an unknown cause. So the zero of these shifts is unsure by about that much, and those from the blank were mostly more negative than the measured ones. This layer's mean shift is negative from the blank and positive from the stack with no layer, so the calculation doesn't show which way it moves a threshold.", "threshold_shift_of_all_cells_V": {"mean": -0.209, "standard_error": 0.072, "cells": 126, "mean_from_the_stack_with_no_layer": 0.06}, "r2SCAN": {"vacuum_step_hafnia_less_silica_eV": -1.603, "slab_gap_eV": 4.038, "highest_filled_state_shares": {"O": 0.96, "Si": 0.0, "Hf": 0.02, "Ge": 0.01, "Ta": 0.01}, "lowest_empty_state_shares": {"O": 0.46, "Si": 0.01, "Hf": 0.23, "Ge": 0.16, "Ta": 0.14}, "threshold_shift_V": 0.188, "largest_force_left_eV_per_angstrom": 0.115, "dopants": {"Ge": {"effective_coordination_number": 4.18, "oxygen_bond_angstrom": 1.78, "share_of_its_oxygens_on_Si": 0.22, "share_of_its_oxygens_on_Hf": 0.52}, "Ta": {"effective_coordination_number": 4.56, "oxygen_bond_angstrom": 1.905, "share_of_its_oxygens_on_Si": 0.1, "share_of_its_oxygens_on_Hf": 0.4}}, "Si_O_Si_bridges": 45, "oxygens_on_one_Si": 6, "O_O_bonds": 0}, "structure_from_the_learned_potentials": {"cell_angstrom": [10.5, 10.5, 29.0], "elements": "O O O O O Si Si O Si Si Si O Si Si O O O Si O Si Si O O Si Si Si O O O O O Si O O O O O O O O Si O O O Si O O O O O O O O Si O O O Si Si O Si Si Si O Si O Si O O O O O Hf O O O Hf O Hf O O O O O O O Hf O O O Hf Hf O O O O Hf O O O O O O Hf Hf O Hf O Hf O O Hf O O Hf Hf O O Hf O Hf O Hf O Hf O Hf O O Hf O Hf O O Hf O O O O O O O Hf Hf O Ge O O O O O Ge O O Ta O O Ge O Ta O Ge Ge O O O O O Ge", "tags": "1010110000001111001011010011000100110011101000010101110010110100101101102112222212121122122122212121111111122221112221122112111222121212212112111111111111111111111111111", "positions_angstrom": [[9.314, 7.288, 10.238], [6.463, 9.793, 5.086], [5.21, 8.0, 13.774], [7.145, 3.904, 5.467], [3.861, 6.281, 12.175], [9.351, 0.735, 8.854], [5.062, 9.721, 5.924], [4.737, 3.018, 6.01], [2.286, 0.317, 6.004], [1.471, 7.931, 7.273], [6.609, 5.971, 8.359], [3.157, 4.156, 7.74], [2.616, 5.336, 11.813], [8.472, 5.934, 10.617], [1.104, 8.044, 8.86], [3.091, 3.922, 12.461], [5.326, 6.929, 7.985], [5.747, 4.28, 6.202], [1.256, 6.053, 12.396], [3.699, 2.698, 7.2], [10.486, 8.418, 9.979], [4.758, 2.651, 10.942], [3.79, 0.089, 5.368], [4.629, 3.366, 12.387], [8.681, 3.822, 6.035], [6.807, 9.943, 8.353], [9.852, 9.882, 9.614], [4.282, 8.561, 11.342], [4.597, 8.189, 5.814], [6.177, 4.528, 7.753], [0.676, 4.201, 8.379], [3.845, 1.877, 9.866], [8.748, 3.639, 7.655], [8.982, 10.395, 5.147], [8.28, 5.653, 12.208], [6.986, 5.997, 9.923], [1.889, 9.407, 6.715], [8.011, 6.479, 7.639], [9.806, 2.129, 9.556], [7.721, 0.723, 8.796], [2.15, 4.074, 9.04], [4.516, 2.015, 8.419], [4.899, 2.279, 13.557], [9.978, 0.842, 7.363], [9.97, 1.032, 5.747], [5.452, 10.163, 7.463], [8.366, 7.775, 5.324], [2.384, 2.604, 9.75], [2.732, 6.909, 7.02], [0.794, 8.502, 11.372], [0.962, 0.732, 5.14], [2.538, 8.159, 13.328], [3.832, 0.294, 10.167], [1.127, 7.659, 12.704], [9.45, 2.54, 5.388], [2.49, 1.681, 6.877], [2.344, 2.14, 15.576], [7.912, 9.303, 5.665], [5.009, 9.864, 10.798], [6.196, 9.41, 9.767], [9.066, 6.73, 6.379], [4.01, 7.782, 12.725], [4.341, 6.862, 6.675], [4.889, 5.607, 5.77], [5.111, 0.684, 13.54], [9.337, 5.275, 5.697], [9.744, 3.628, 8.92], [5.587, 0.176, 12.077], [0.046, 7.358, 6.709], [2.416, 5.176, 10.196], [9.244, 4.632, 10.062], [7.828, 9.237, 7.299], [9.608, 9.432, 22.374], [1.346, 7.659, 18.136], [5.788, 4.478, 12.487], [0.221, 0.682, 22.094], [6.94, 7.682, 23.465], [5.788, 2.432, 23.904], [4.349, 2.43, 22.384], [2.98, 9.424, 23.847], [6.936, 0.222, 17.834], [0.536, 5.933, 23.91], [6.896, 2.399, 19.133], [5.789, 5.936, 23.904], [9.559, 0.737, 18.291], [9.25, 2.446, 20.21], [6.94, 4.183, 23.47], [2.979, 5.927, 23.858], [4.267, 7.571, 18.423], [0.222, 4.181, 22.098], [9.605, 2.433, 22.377], [2.727, 7.655, 19.75], [2.943, 0.681, 21.899], [5.469, 4.18, 22.088], [2.98, 2.423, 23.863], [6.936, 7.593, 17.935], [9.607, 5.933, 22.373], [1.379, 9.93, 15.96], [0.536, 2.43, 23.914], [1.656, 9.42, 19.933], [3.395, 4.87, 15.481], [4.11, 9.42, 20.186], [9.359, 5.891, 20.158], [8.336, 4.409, 16.39], [0.094, 6.064, 18.508], [4.514, 0.721, 18.376], [0.339, 9.54, 18.417], [5.47, 7.679, 22.079], [4.351, 5.928, 22.384], [2.946, 7.668, 21.898], [8.227, 2.436, 23.842], [7.943, 7.709, 19.881], [7.879, 2.775, 13.316], [1.589, 5.812, 19.842], [1.688, 7.678, 23.483], [1.687, 4.177, 23.49], [8.196, 4.182, 21.885], [9.408, 9.503, 20.197], [5.417, 5.926, 18.626], [8.196, 0.686, 21.885], [6.937, 0.683, 23.468], [4.118, 5.863, 20.287], [2.975, 0.737, 19.77], [8.227, 9.433, 23.835], [2.845, 4.111, 19.808], [1.565, 0.792, 18.256], [8.075, 0.607, 19.657], [2.944, 4.17, 21.906], [0.537, 9.43, 23.911], [4.353, 9.429, 22.376], [9.549, 4.125, 18.262], [1.689, 0.678, 23.486], [5.009, 9.078, 16.459], [0.224, 7.683, 22.089], [8.002, 4.166, 19.699], [5.789, 9.432, 23.897], [8.228, 5.936, 23.837], [4.122, 4.45, 18.21], [8.198, 7.68, 21.882], [4.033, 2.472, 20.291], [6.807, 5.945, 20.096], [5.467, 0.682, 22.082], [0.286, 2.379, 18.646], [5.373, 9.383, 18.407], [6.835, 9.384, 19.94], [7.376, 4.496, 13.187], [7.532, 8.135, 15.285], [1.686, 3.814, 17.89], [9.663, 9.054, 16.506], [1.512, 2.501, 20.155], [7.441, 2.397, 16.314], [8.408, 7.754, 16.774], [8.873, 0.391, 14.555], [0.922, 0.373, 13.742], [3.256, 3.533, 16.569], [3.693, 0.047, 14.041], [6.994, 4.723, 17.905], [2.268, 0.579, 14.877], [4.936, 2.594, 16.565], [10.319, 9.695, 14.766], [10.461, 8.089, 13.782], [8.441, 2.049, 14.831], [6.104, 1.794, 17.568], [6.231, 0.108, 14.556], [9.653, 3.153, 15.479], [9.38, 7.779, 18.479], [7.388, 5.066, 14.819], [9.323, 6.209, 16.617], [5.969, 8.914, 15.066]]}, "structure_after_r2SCAN": {"cell_angstrom": [10.5, 10.5, 29.0], "elements": "O O O O O Si Si O Si Si Si O Si Si O O O Si O Si Si O O Si Si Si O O O O O Si O O O O O O O O Si O O O Si O O O O O O O O Si O O O Si Si O Si Si Si O Si O Si O O O O O Hf O O O Hf O Hf O O O O O O O Hf O O O Hf Hf O O O O Hf O O O O O O Hf Hf O Hf O Hf O O Hf O O Hf Hf O O Hf O Hf O Hf O Hf O Hf O O Hf O Hf O O Hf O O O O O O O Hf Hf O Ge O O O O O Ge O O Ta O O Ge O Ta O Ge Ge O O O O O Ge", "tags": "1010110000001111001011010011000100110011101000010101110010110100101101102112222212121122122122212121111111122221112221122112111222121212212112111111111111111111111111111", "positions_angstrom": [[9.35, 7.327, 10.242], [6.463, 9.793, 5.086], [5.334, 7.995, 13.784], [7.145, 3.904, 5.467], [3.929, 6.324, 12.137], [9.354, 0.748, 8.856], [5.062, 9.721, 5.924], [4.737, 3.018, 6.01], [2.286, 0.317, 6.004], [1.471, 7.931, 7.273], [6.609, 5.971, 8.359], [3.157, 4.156, 7.74], [2.679, 5.373, 11.803], [8.496, 5.978, 10.598], [1.125, 8.054, 8.859], [3.153, 3.967, 12.469], [5.326, 6.929, 7.985], [5.747, 4.28, 6.202], [1.334, 6.1, 12.406], [3.699, 2.698, 7.2], [10.525, 8.448, 9.982], [4.795, 2.722, 10.922], [3.79, 0.089, 5.368], [4.69, 3.414, 12.382], [8.681, 3.822, 6.035], [6.807, 9.943, 8.353], [9.882, 9.907, 9.622], [4.348, 8.621, 11.39], [4.597, 8.189, 5.814], [6.177, 4.528, 7.753], [0.676, 4.201, 8.379], [3.87, 1.914, 9.879], [8.748, 3.639, 7.655], [8.982, 10.395, 5.147], [8.321, 5.728, 12.194], [7.002, 6.027, 9.92], [1.889, 9.407, 6.715], [8.011, 6.479, 7.639], [9.799, 2.145, 9.562], [7.724, 0.723, 8.798], [2.153, 4.083, 9.041], [4.516, 2.015, 8.419], [4.984, 2.302, 13.525], [9.978, 0.842, 7.363], [9.97, 1.032, 5.747], [5.452, 10.163, 7.463], [8.366, 7.775, 5.324], [2.4, 2.621, 9.761], [2.732, 6.909, 7.02], [0.87, 8.536, 11.36], [0.962, 0.732, 5.14], [2.635, 8.181, 13.348], [3.868, 0.337, 10.21], [1.226, 7.706, 12.695], [9.45, 2.54, 5.388], [2.49, 1.681, 6.877], [2.671, 2.187, 15.588], [7.912, 9.303, 5.665], [5.062, 9.903, 10.8], [6.211, 9.398, 9.758], [9.066, 6.73, 6.379], [4.111, 7.802, 12.747], [4.341, 6.862, 6.675], [4.889, 5.607, 5.77], [5.286, 0.722, 13.503], [9.337, 5.275, 5.697], [9.74, 3.64, 8.92], [5.714, 0.236, 12.023], [0.046, 7.358, 6.709], [2.436, 5.19, 10.194], [9.248, 4.664, 10.047], [7.828, 9.237, 7.299], [10.005, 9.54, 22.28], [1.753, 7.758, 18.004], [5.835, 4.536, 12.514], [0.618, 0.79, 22.0], [7.337, 7.79, 23.371], [6.185, 2.54, 23.81], [4.746, 2.538, 22.29], [3.377, 9.532, 23.752], [7.341, 0.304, 17.756], [0.933, 6.041, 23.816], [7.307, 2.501, 19.05], [6.186, 6.044, 23.81], [9.984, 0.851, 18.201], [9.656, 2.562, 20.117], [7.338, 4.291, 23.376], [3.376, 6.035, 23.764], [4.671, 7.67, 18.375], [0.619, 4.288, 22.003], [10.002, 2.54, 22.283], [3.104, 7.76, 19.649], [3.34, 0.789, 21.805], [5.866, 4.288, 21.994], [3.377, 2.531, 23.769], [7.302, 7.702, 17.857], [10.004, 6.04, 22.279], [1.564, 10.023, 15.987], [0.934, 2.538, 23.82], [2.047, 9.526, 19.787], [3.737, 4.91, 15.341], [4.497, 9.54, 20.098], [9.77, 5.989, 20.054], [8.695, 4.52, 16.272], [0.484, 6.174, 18.389], [4.941, 0.846, 18.307], [0.784, 9.662, 18.22], [5.867, 7.786, 21.985], [4.748, 6.036, 22.29], [3.343, 7.776, 21.804], [8.624, 2.544, 23.748], [8.372, 7.822, 19.787], [7.946, 2.853, 13.243], [1.98, 5.925, 19.723], [2.086, 7.786, 23.389], [2.084, 4.285, 23.396], [8.593, 4.29, 21.791], [9.793, 9.593, 20.1], [5.824, 6.027, 18.557], [8.593, 0.794, 21.791], [7.334, 0.791, 23.373], [4.518, 5.944, 20.197], [3.38, 0.856, 19.683], [8.624, 9.541, 23.741], [3.252, 4.224, 19.713], [2.0, 0.922, 18.165], [8.496, 0.692, 19.564], [3.341, 4.278, 21.812], [0.934, 9.538, 23.817], [4.75, 9.537, 22.282], [9.96, 4.231, 18.126], [2.086, 0.786, 23.391], [5.32, 9.186, 16.421], [0.621, 7.791, 21.995], [8.413, 4.275, 19.6], [6.186, 9.54, 23.803], [8.625, 6.044, 23.743], [4.524, 4.563, 18.095], [8.595, 7.788, 21.788], [4.445, 2.595, 20.19], [7.213, 6.054, 20.021], [5.864, 0.79, 21.988], [0.697, 2.491, 18.576], [5.768, 9.486, 18.35], [7.232, 9.476, 19.867], [7.435, 4.57, 13.176], [7.772, 8.19, 15.179], [2.104, 3.904, 17.807], [9.854, 9.217, 16.436], [1.917, 2.612, 20.083], [7.838, 2.476, 16.278], [8.7, 7.848, 16.657], [9.104, 0.52, 14.397], [1.208, 0.438, 13.754], [3.654, 3.613, 16.482], [3.919, 0.022, 14.074], [7.399, 4.831, 17.833], [2.527, 0.626, 14.917], [5.329, 2.667, 16.472], [10.503, 9.811, 14.696], [10.573, 8.172, 13.769], [8.672, 2.177, 14.697], [6.493, 1.879, 17.508], [6.463, 0.144, 14.45], [9.918, 3.304, 15.211], [9.784, 7.86, 18.364], [7.541, 5.118, 14.813], [9.64, 6.332, 16.464], [6.198, 8.958, 14.984]]}, "run_times": ["melt and quench of 2 cells with the learned potential PET-MAD, 64 runs (169 atoms): 2,138 to 6,758 s each on 4 vCPUs (AMD EPYC, Intel Xeon).", "r²SCAN relaxation, 127 runs (169 atoms): 109 to 902 s each on 16 vCPUs (AMD EPYC, Intel Xeon).", "HSE06 single point, 4 runs (169 atoms): 449 to 876 s each on 16 vCPUs (AMD EPYC, Intel Xeon)."]}